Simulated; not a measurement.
{"material": "amorphous Ta₀.₇Zr₀.₃O₂.₃₅ on SiGe", "family": "amorphous insulators on silicon, germanium and other cubic channels", "design": {"channel": "SiGe", "host": "Ta", "guest": "Zr", "share": 0.3, "nitrogen": 0}, "what": "one periodic stack of amorphous Ta₀.₇Zr₀.₃O₂.₃₅ and SiGe(001), with two interfaces", "formula": "Ta24Zr10Ge44O96Si44", "method": "A stack is periodic, with two abrupt interfaces on SiGe(001), and has no native oxide, interlayer, hydrogen or fixed charge. The insulator has just enough extra anions to take the electrons of the faces' cut bonds. The channel is an unstrained, ordered cell of eight atoms, and not a random alloy. The insulator was melted and quenched between the faces by the learned potential PET-MAD, with every mass set to 25 u, under restraints that keep the channel whole, its back bonds free of anions, the anions apart and the film unpolarised. Then r²SCAN relaxed it for up to about eight steps at one k-point, with the channel's inner planes held, and lined up the two sides by the potentials at their atoms. The insulator's edges are medians over 6 cells of the glass alone, which PET-MAD quenched and r²SCAN relaxed. They are from PBE0 with 1/ε∞ of exact exchange, in one snapshot of PET-MAD's zero-point and 300 K vibrations. The channel's edges are HSE06's at r²SCAN's lattice, with the valence edge raised as spin–orbit coupling raises r²SCAN's. The code is our DFT code, but for the channel's lattice and spin–orbit shift and the glass's ε∞, which are VASP's.", "check_against_measurements": {"summary": "This method failed its check, against internal photoemission from one group on 12 channels and photoemission from seven groups on silicon. Between channels, a change in the insulator's conduction edge over the channel's valence edge was 0.68 eV off (root mean square), where 0.5 was allowed and predicting no change gives 0.70. A change of insulator was 0.69 eV off for electrons, against 0.64, and 0.87 for holes, against 0.92. Without silica, both were about twice as far off as predicting no change. Against internal photoemission, the conduction edges of insulators other than silica lay 0.5 eV too low on silicon, on average, and 0.5 eV too high on germanium. Barriers for holes were 0.7 eV too high on average, and Al₂O₃'s and HfO₂'s on silicon 0.9 to 2.3 eV too high. Nine of the alloy channels weren't compared, SiGe among them. The channel's gap, which the barrier for electrons subtracts, is unchecked, as are the density, the permittivity and the bonds.", "properties": {}}, "caveats": ["The potential feels no long-range field, and it sets where the ions near the interface end up, and so the interface's dipole. Melting eight pairs again in r²SCAN moved their mean barriers by up to 0.7 eV, and the standard errors leave that out.", "A stack has a gap if r²SCAN gives it over 0.3 eV at its one k-point. The others are averaged in, and the mean is unsound if they are the majority.", "By our own rule, a cell is partly crystallised if its cations' strongest Bragg peak is over half a perfect crystal's. Glassy ones have 0.15 to 0.4 of it, and some lie between.", "The hybrid's gaps of these glasses can miss those of real films by about 2 eV either way. Silica's is 9.9 eV against a measured 8.9 (Afanas'ev and Stesmans, 2000)."], "this_stack": {"electron_barrier_ev": 0.993, "hole_barrier_ev": 3.671, "r2scan_gap_at_one_k_point_ev": 0.708}, "mean_of_all_stacks": {"electron_barrier_ev": 1.213, "hole_barrier_ev": 3.449, "percent_with_a_gap": 100.0}, "partly_crystallised": false, "strongest_bragg_peak_of_the_cations": 0.244, "mean_atom_of_the_channel_faces": {"bonds_to_insulator_anions": 2.062, "bonds_to_insulator_cations": 0.0, "bonds_along_the_face": 0.0, "share_with_under_four_bonds": 0.062}, "largest_force_left_ev_angstrom": 0.347, "quench_ps": 13.8, "structure_from_learned_potential": {"lattice_angstrom": [[11.106, 0.0, 0.0], [0.0, 11.106, 0.0], [0.0, 0.0, 31.658]], "sites_fractional": [["Si", 0.9741, 0.9464, 0.4466], ["Ge", 0.2499, 0.243, 0.4381], ["Si", 0.9626, 0.4902, 0.4473], ["Ge", 0.274, 0.77, 0.4356], ["Si", 0.5018, 0.9516, 0.4483], ["Ge", 0.7647, 0.2696, 0.4377], ["Si", 0.4949, 0.5126, 0.4381], ["Ge", 0.7138, 0.7107, 0.4373], ["Si", 0.1131, 0.382, 0.4016], ["Ge", 0.3943, 0.1123, 0.4017], ["Si", 0.1212, 0.8805, 0.3951], ["Ge", 0.379, 0.6263, 0.3908], ["Si", 0.6106, 0.374, 0.3961], ["Ge", 0.8897, 0.1164, 0.3982], ["Si", 0.6198, 0.8662, 0.394], ["Ge", 0.8768, 0.6203, 0.3957], ["Si", 0.0036, 0.2513, 0.3531], ["Ge", 0.2508, 0.0044, 0.3527], ["Si", 0.0039, 0.749, 0.3521], ["Ge", 0.2411, 0.4985, 0.3529], ["Si", 0.501, 0.2442, 0.3522], ["Ge", 0.7481, 0.0025, 0.3532], ["Si", 0.5021, 0.7497, 0.3486], ["Ge", 0.7429, 0.4975, 0.3518], ["Si", 0.1223, 0.125, 0.307], ["Ge", 0.3778, 0.375, 0.307], ["Si", 0.1223, 0.625, 0.307], ["Ge", 0.3778, 0.875, 0.307], ["Si", 0.6223, 0.125, 0.307], ["Ge", 0.8778, 0.375, 0.307], ["Si", 0.6223, 0.625, 0.307], ["Ge", 0.8778, 0.875, 0.307], ["Si", 0.0027, 0.0, 0.2631], ["Ge", 0.2472, 0.25, 0.2631], ["Si", 0.0027, 0.5, 0.2631], ["Ge", 0.2472, 0.75, 0.2631], ["Si", 0.5027, 0.0, 0.2631], ["Ge", 0.7472, 0.25, 0.2631], ["Si", 0.5027, 0.5, 0.2631], ["Ge", 0.7472, 0.75, 0.2631], ["Si", 0.1223, 0.375, 0.2193], ["Ge", 0.3778, 0.125, 0.2193], ["Si", 0.1223, 0.875, 0.2193], ["Ge", 0.3778, 0.625, 0.2193], ["Si", 0.6223, 0.375, 0.2193], ["Ge", 0.8778, 0.125, 0.2193], ["Si", 0.6223, 0.875, 0.2193], ["Ge", 0.8778, 0.625, 0.2193], ["Si", 0.0027, 0.25, 0.1754], ["Ge", 0.2472, 0.0, 0.1754], ["Si", 0.0027, 0.75, 0.1754], ["Ge", 0.2472, 0.5, 0.1754], ["Si", 0.5027, 0.25, 0.1754], ["Ge", 0.7472, 0.0, 0.1754], ["Si", 0.5027, 0.75, 0.1754], ["Ge", 0.7472, 0.5, 0.1754], ["Si", 0.1223, 0.125, 0.1316], ["Ge", 0.3778, 0.375, 0.1316], ["Si", 0.1223, 0.625, 0.1316], ["Ge", 0.3778, 0.875, 0.1316], ["Si", 0.6223, 0.125, 0.1316], ["Ge", 0.8778, 0.375, 0.1316], ["Si", 0.6223, 0.625, 0.1316], ["Ge", 0.8778, 0.875, 0.1316], ["Si", 0.002, 0.0038, 0.0873], ["Ge", 0.2509, 0.2496, 0.0856], ["Si", 0.0051, 0.4944, 0.086], ["Ge", 0.2555, 0.7417, 0.0905], ["Si", 0.5051, 0.0018, 0.0858], ["Ge", 0.7501, 0.2505, 0.0885], ["Si", 0.4982, 0.5025, 0.0887], ["Ge", 0.7476, 0.755, 0.0871], ["Si", 0.1265, 0.3698, 0.0395], ["Ge", 0.3925, 0.1385, 0.0397], ["Si", 0.1329, 0.871, 0.0513], ["Ge", 0.3804, 0.6254, 0.043], ["Si", 0.6242, 0.3813, 0.0487], ["Ge", 0.8839, 0.1375, 0.0424], ["Si", 0.6192, 0.8721, 0.0408], ["Ge", 0.8847, 0.6321, 0.0456], ["Si", 0.0348, 0.2202, 0.9943], ["Ge", 0.2849, 0.9651, 0.008], ["Si", 0.0326, 0.7386, 0.0065], ["Ge", 0.234, 0.5237, 0.9975], ["Si", 0.5423, 0.2544, 0.9979], ["Ge", 0.7354, 0.0254, 0.002], ["Si", 0.4979, 0.7432, 0.9953], ["Ge", 0.722, 0.5354, 0.0079], ["O", 0.4002, 0.4857, 0.4761], ["Zr", 0.0913, 0.8721, 0.7536], ["O", 0.9179, 0.8242, 0.5336], ["O", 0.5949, 0.563, 0.9021], ["Zr", 0.3777, 0.0437, 0.9061], ["O", 0.8594, 0.8474, 0.739], ["O", 0.4878, 0.7596, 0.8195], ["O", 0.6971, 0.8332, 0.5665], ["O", 0.5936, 0.9706, 0.4888], ["O", 0.0696, 0.7068, 0.7265], ["O", 0.8168, 0.3035, 0.7363], ["Zr", 0.0037, 0.4708, 0.5563], ["O", 0.2983, 0.4878, 0.9483], ["O", 0.6182, 0.1784, 0.5793], ["Ta", 0.3263, 0.0513, 0.8089], ["O", 0.4581, 0.7256, 0.944], ["O", 0.6123, 0.6398, 0.9913], ["Ta", 0.7036, 0.2905, 0.5454], ["O", 0.9134, 0.4204, 0.8875], ["O", 0.2359, 0.9553, 0.9481], ["O", 0.4487, 0.3396, 0.8664], ["Ta", 0.0664, 0.9567, 0.9397], ["Ta", 0.7463, 0.9097, 0.5118], ["Zr", 0.2239, 0.2656, 0.553], ["O", 0.0931, 0.1391, 0.56], ["O", 0.3713, 0.8769, 0.8796], ["O", 0.2305, 0.0861, 0.8605], ["O", 0.0131, 0.8018, 0.4579], ["O", 0.3274, 0.4558, 0.7895], ["O", 0.3875, 0.8669, 0.4601], ["O", 0.11, 0.9445, 0.6949], ["O", 0.5622, 0.4354, 0.718], ["O", 0.5888, 0.5295, 0.7993], ["O", 0.8788, 0.599, 0.5792], ["O", 0.0255, 0.2805, 0.8043], ["Ta", 0.4434, 0.377, 0.6843], ["O", 0.8338, 0.9055, 0.8581], ["O", 0.0469, 0.4732, 0.6786], ["O", 0.6092, 0.5936, 0.4516], ["O", 0.4648, 0.044, 0.6421], ["O", 0.6922, 0.1134, 0.867], ["Ta", 0.4564, 0.1815, 0.6069], ["O", 0.1395, 0.8769, 0.534], ["O", 0.8516, 0.0017, 0.674], ["O", 0.5263, 0.3308, 0.6316], ["O", 0.858, 0.3473, 0.5568], ["Zr", 0.4448, 0.4541, 0.9138], ["O", 0.2506, 0.2174, 0.491], ["O", 0.8307, 0.5593, 0.731], ["O", 0.7764, 0.4779, 0.9582], ["Ta", 0.4755, 0.7464, 0.885], ["O", 0.6706, 0.8793, 0.7887], ["O", 0.0089, 0.9382, 0.6032], ["O", 0.2773, 0.3832, 0.7065], ["Ta", 0.4814, 0.5033, 0.5923], ["O", 0.4065, 0.8679, 0.9998], ["Ta", 0.4809, 0.0397, 0.7023], ["O", 0.0585, 0.8312, 0.8955], ["O", 0.7288, 0.7488, 0.4911], ["O", 0.6255, 0.7684, 0.7192], ["O", 0.2786, 0.1841, 0.7805], ["O", 0.6055, 0.4208, 0.554], ["O", 0.8694, 0.3817, 0.4576], ["Zr", 0.713, 0.432, 0.7599], ["O", 0.5457, 0.0157, 0.9249], ["O", 0.6957, 0.2418, 0.4892], ["O", 0.2351, 0.918, 0.7885], ["Ta", 0.9571, 0.7433, 0.8606], ["O", 0.2897, 0.1988, 0.9279], ["O", 0.3936, 0.597, 0.8645], ["O", 0.6294, 0.8188, 0.8871], ["Ta", 0.1458, 0.2183, 0.8989], ["O", 0.372, 0.1497, 0.5594], ["Ta", 0.9964, 0.5578, 0.7254], ["Zr", 0.9371, 0.1943, 0.7594], ["O", 0.0416, 0.6019, 0.8479], ["O", 0.7889, 0.9862, 0.9484], ["O", 0.4577, 0.1061, 0.8495], ["O", 0.6436, 0.1536, 0.9882], ["O", 0.8281, 0.6536, 0.8847], ["O", 0.5076, 0.3348, 0.9575], ["O", 0.4144, 0.8869, 0.7111], ["Ta", 0.0587, 0.7417, 0.5137], ["O", 0.0321, 0.0316, 0.483], ["O", 0.7953, 0.7659, 0.6497], ["O", 0.8398, 0.0383, 0.5395], ["O", 0.2199, 0.6877, 0.4818], ["O", 0.6267, 0.6045, 0.6077], ["O", 0.8288, 0.9402, 0.4584], ["Ta", 0.5858, 0.2459, 0.8485], ["O", 0.0547, 0.279, 0.9475], ["O", 0.6844, 0.3512, 0.8811], ["O", 0.0415, 0.173, 0.6474], ["O", 0.3031, 0.2517, 0.6319], ["Ta", 0.4344, 0.5804, 0.8026], ["O", 0.4639, 0.0029, 0.7724], ["Zr", 0.1995, 0.3432, 0.7646], ["O", 0.0283, 0.0814, 0.9026], ["Ta", 0.8274, 0.9363, 0.7964], ["O", 0.8405, 0.4552, 0.8101], ["O", 0.0713, 0.4843, 0.7728], ["O", 0.9724, 0.8055, 0.8051], ["Ta", 0.9898, 0.4361, 0.8356], ["O", 0.9914, 0.0141, 0.769], ["O", 0.41, 0.625, 0.5612], ["Ta", 0.0083, 0.0132, 0.6545], ["Zr", 0.2855, 0.5461, 0.5223], ["O", 0.1235, 0.6232, 0.5542], ["O", 0.6225, 0.29, 0.7955], ["O", 0.4489, 0.2073, 0.7066], ["Ta", 0.7518, 0.865, 0.6962], ["O", 0.1534, 0.413, 0.5205], ["O", 0.9829, 0.5625, 0.492], ["O", 0.0849, 0.256, 0.7227], ["O", 0.0705, 0.0769, 0.9865], ["Ta", 0.7565, 0.4974, 0.9009], ["Ta", 0.5131, 0.8239, 0.7613], ["Ta", 0.6966, 0.9732, 0.8988], ["O", 0.98, 0.8387, 0.973], ["O", 0.3581, 0.4041, 0.5645], ["Ta", 0.7562, 0.7006, 0.596], ["O", 0.6419, 0.0029, 0.7054], ["Ta", 0.013, 0.0014, 0.5432], ["Zr", 0.1421, 0.3201, 0.6597], ["O", 0.4162, 0.679, 0.7537], ["O", 0.1027, 0.3745, 0.5986], ["O", 0.4097, 0.5145, 0.6471], ["O", 0.1229, 0.6405, 0.9851], ["O", 0.7975, 0.0967, 0.7903], ["O", 0.142, 0.3529, 0.8652]]}, "structure_after_r2scan": {"lattice_angstrom": [[11.106, 0.0, 0.0], [0.0, 11.106, 0.0], [0.0, 0.0, 31.658]], "sites_fractional": [["Si", 0.9737, 0.9483, 0.442], ["Ge", 0.2533, 0.2472, 0.4339], ["Si", 0.9632, 0.488, 0.4436], ["Ge", 0.2745, 0.7711, 0.4326], ["Si", 0.4993, 0.9527, 0.4448], ["Ge", 0.7646, 0.2702, 0.4337], ["Si", 0.4953, 0.5116, 0.4347], ["Ge", 0.7111, 0.7092, 0.4354], ["Si", 0.1129, 0.382, 0.3995], ["Ge", 0.3968, 0.1138, 0.4002], ["Si", 0.1207, 0.8783, 0.394], ["Ge", 0.3792, 0.6278, 0.389], ["Si", 0.6108, 0.3727, 0.3945], ["Ge", 0.8875, 0.1162, 0.3976], ["Si", 0.6197, 0.8646, 0.3928], ["Ge", 0.876, 0.623, 0.3949], ["Si", 0.001, 0.2492, 0.3522], ["Ge", 0.2497, 0.0028, 0.352], ["Si", 0.0036, 0.7489, 0.3509], ["Ge", 0.2418, 0.4979, 0.3514], ["Si", 0.5014, 0.2446, 0.3507], ["Ge", 0.7476, 0.0018, 0.3522], ["Si", 0.502, 0.7503, 0.3473], ["Ge", 0.7431, 0.4978, 0.3511], ["Si", 0.1223, 0.125, 0.307], ["Ge", 0.3778, 0.375, 0.307], ["Si", 0.1223, 0.625, 0.307], ["Ge", 0.3778, 0.875, 0.307], ["Si", 0.6223, 0.125, 0.307], ["Ge", 0.8778, 0.375, 0.307], ["Si", 0.6223, 0.625, 0.307], ["Ge", 0.8778, 0.875, 0.307], ["Si", 0.0027, 0.0, 0.2631], ["Ge", 0.2472, 0.25, 0.2631], ["Si", 0.0027, 0.5, 0.2631], ["Ge", 0.2472, 0.75, 0.2631], ["Si", 0.5027, 0.0, 0.2631], ["Ge", 0.7472, 0.25, 0.2631], ["Si", 0.5027, 0.5, 0.2631], ["Ge", 0.7472, 0.75, 0.2631], ["Si", 0.1223, 0.375, 0.2193], ["Ge", 0.3778, 0.125, 0.2193], ["Si", 0.1223, 0.875, 0.2193], ["Ge", 0.3778, 0.625, 0.2193], ["Si", 0.6223, 0.375, 0.2193], ["Ge", 0.8778, 0.125, 0.2193], ["Si", 0.6223, 0.875, 0.2193], ["Ge", 0.8778, 0.625, 0.2193], ["Si", 0.0027, 0.25, 0.1754], ["Ge", 0.2472, 0.0, 0.1754], ["Si", 0.0027, 0.75, 0.1754], ["Ge", 0.2472, 0.5, 0.1754], ["Si", 0.5027, 0.25, 0.1754], ["Ge", 0.7472, 0.0, 0.1754], ["Si", 0.5027, 0.75, 0.1754], ["Ge", 0.7472, 0.5, 0.1754], ["Si", 0.1223, 0.125, 0.1316], ["Ge", 0.3778, 0.375, 0.1316], ["Si", 0.1223, 0.625, 0.1316], ["Ge", 0.3778, 0.875, 0.1316], ["Si", 0.6223, 0.125, 0.1316], ["Ge", 0.8778, 0.375, 0.1316], ["Si", 0.6223, 0.625, 0.1316], ["Ge", 0.8778, 0.875, 0.1316], ["Si", 0.001, 0.0047, 0.0875], ["Ge", 0.249, 0.2504, 0.0856], ["Si", 0.0014, 0.4962, 0.0861], ["Ge", 0.2532, 0.7437, 0.0905], ["Si", 0.5023, 0.0026, 0.0856], ["Ge", 0.7472, 0.2535, 0.0888], ["Si", 0.4952, 0.5048, 0.0887], ["Ge", 0.7455, 0.7569, 0.0873], ["Si", 0.1218, 0.3696, 0.0397], ["Ge", 0.3868, 0.1388, 0.0385], ["Si", 0.129, 0.8704, 0.0503], ["Ge", 0.3743, 0.6252, 0.0424], ["Si", 0.6202, 0.3833, 0.0484], ["Ge", 0.8775, 0.1358, 0.0429], ["Si", 0.6141, 0.8706, 0.0406], ["Ge", 0.8799, 0.6328, 0.045], ["Si", 0.0254, 0.2202, 0.9963], ["Ge", 0.2848, 0.9615, 0.0079], ["Si", 0.0275, 0.7387, 0.006], ["Ge", 0.2256, 0.5232, 0.9977], ["Si", 0.5368, 0.2568, 0.9982], ["Ge", 0.7265, 0.028, 0.0037], ["Si", 0.4911, 0.7415, 0.9948], ["Ge", 0.7162, 0.5376, 0.0075], ["O", 0.3957, 0.4792, 0.471], ["Zr", 0.0772, 0.8826, 0.7494], ["O", 0.9188, 0.8278, 0.5304], ["O", 0.5875, 0.5727, 0.8992], ["Zr", 0.3663, 0.0473, 0.9069], ["O", 0.8529, 0.8554, 0.7389], ["O", 0.5075, 0.7541, 0.8211], ["O", 0.7019, 0.8334, 0.565], ["O", 0.5916, 0.9709, 0.4855], ["O", 0.0509, 0.7148, 0.7242], ["O", 0.7977, 0.2848, 0.7295], ["Zr", 0.0017, 0.4713, 0.5524], ["O", 0.2871, 0.4857, 0.9477], ["O", 0.6158, 0.1716, 0.5743], ["Ta", 0.3136, 0.059, 0.8094], ["O", 0.4425, 0.7133, 0.9436], ["O", 0.6075, 0.6407, 0.9881], ["Ta", 0.7053, 0.2843, 0.5411], ["O", 0.901, 0.4346, 0.8819], ["O", 0.2277, 0.9537, 0.9466], ["O", 0.4418, 0.3525, 0.8667], ["Ta", 0.0585, 0.957, 0.9413], ["Ta", 0.7442, 0.9096, 0.5086], ["Zr", 0.2193, 0.265, 0.547], ["O", 0.09, 0.1412, 0.5558], ["O", 0.3707, 0.8817, 0.8779], ["O", 0.2187, 0.0931, 0.8606], ["O", 0.0096, 0.7998, 0.4552], ["O", 0.3207, 0.4635, 0.7872], ["O", 0.3849, 0.8692, 0.4575], ["O", 0.1159, 0.9439, 0.6906], ["O", 0.5579, 0.4238, 0.712], ["O", 0.5835, 0.5251, 0.7937], ["O", 0.8814, 0.6024, 0.576], ["O", 0.0518, 0.2862, 0.8018], ["Ta", 0.4372, 0.3725, 0.6772], ["O", 0.8234, 0.9098, 0.858], ["O", 0.0448, 0.4811, 0.6738], ["O", 0.6088, 0.5907, 0.4506], ["O", 0.4617, 0.0336, 0.6333], ["O", 0.6792, 0.1189, 0.868], ["Ta", 0.4568, 0.1793, 0.6016], ["O", 0.1401, 0.8767, 0.5291], ["O", 0.8542, 0.9901, 0.6679], ["O", 0.5277, 0.3293, 0.6253], ["O", 0.8578, 0.3461, 0.5528], ["Zr", 0.438, 0.4618, 0.9157], ["O", 0.2463, 0.2137, 0.4864], ["O", 0.8261, 0.5462, 0.7287], ["O", 0.7715, 0.4809, 0.9572], ["Ta", 0.471, 0.7474, 0.8858], ["O", 0.6701, 0.9053, 0.7876], ["O", 0.0198, 0.9402, 0.5998], ["O", 0.2752, 0.3858, 0.702], ["Ta", 0.4814, 0.4994, 0.586], ["O", 0.4095, 0.8746, 0.9933], ["Ta", 0.481, 0.0378, 0.692], ["O", 0.0502, 0.8313, 0.8954], ["O", 0.7282, 0.748, 0.4895], ["O", 0.6218, 0.7773, 0.7213], ["O", 0.2845, 0.1902, 0.7769], ["O", 0.6032, 0.4131, 0.5483], ["O", 0.8683, 0.3814, 0.4542], ["Zr", 0.7038, 0.4172, 0.7553], ["O", 0.5349, 0.0254, 0.9254], ["O", 0.6966, 0.2377, 0.4851], ["O", 0.2136, 0.9354, 0.7863], ["Ta", 0.9446, 0.7565, 0.8595], ["O", 0.2765, 0.2016, 0.929], ["O", 0.3852, 0.6026, 0.863], ["O", 0.622, 0.8235, 0.8928], ["Ta", 0.1313, 0.2209, 0.9012], ["O", 0.3659, 0.1495, 0.5561], ["Ta", 0.9911, 0.5599, 0.7216], ["Zr", 0.9325, 0.2125, 0.7603], ["O", 0.0198, 0.6119, 0.8404], ["O", 0.7805, 0.9925, 0.9495], ["O", 0.4437, 0.1187, 0.8513], ["O", 0.639, 0.1573, 0.9876], ["O", 0.8203, 0.6625, 0.8845], ["O", 0.5021, 0.3386, 0.9576], ["O", 0.4151, 0.8986, 0.7126], ["Ta", 0.0569, 0.7421, 0.51], ["O", 0.0316, 0.0314, 0.4797], ["O", 0.786, 0.7554, 0.6499], ["O", 0.8396, 0.0391, 0.5364], ["O", 0.2187, 0.6864, 0.4781], ["O", 0.6253, 0.6002, 0.6012], ["O", 0.8285, 0.9372, 0.4564], ["Ta", 0.5753, 0.2519, 0.8488], ["O", 0.0368, 0.279, 0.949], ["O", 0.6773, 0.3608, 0.8788], ["O", 0.0457, 0.1733, 0.6441], ["O", 0.3092, 0.2569, 0.6315], ["Ta", 0.4323, 0.5826, 0.8023], ["O", 0.4527, 0.9904, 0.7809], ["Zr", 0.1999, 0.3463, 0.761], ["O", 0.0191, 0.0797, 0.9033], ["Ta", 0.8269, 0.9546, 0.7968], ["O", 0.8494, 0.4158, 0.8012], ["O", 0.0699, 0.4904, 0.7681], ["O", 0.9692, 0.8326, 0.8053], ["Ta", 0.9906, 0.4394, 0.8326], ["O", 0.9766, 0.0317, 0.7581], ["O", 0.4113, 0.621, 0.5545], ["Ta", 0.0123, 0.013, 0.6512], ["Zr", 0.2825, 0.5445, 0.5172], ["O", 0.1237, 0.6205, 0.5499], ["O", 0.6086, 0.2855, 0.7944], ["O", 0.4467, 0.201, 0.7007], ["Ta", 0.7497, 0.8651, 0.6945], ["O", 0.1492, 0.4115, 0.5151], ["O", 0.9816, 0.5605, 0.4885], ["O", 0.0755, 0.2687, 0.7194], ["O", 0.0664, 0.0784, 0.9865], ["Ta", 0.7483, 0.5067, 0.9007], ["Ta", 0.5117, 0.8321, 0.7646], ["Ta", 0.6859, 0.9804, 0.9009], ["O", 0.9697, 0.8359, 0.9723], ["O", 0.3555, 0.401, 0.5592], ["Ta", 0.7556, 0.6989, 0.594], ["O", 0.6433, 0.0073, 0.6985], ["Ta", 0.0128, 0.0009, 0.539], ["Zr", 0.1389, 0.325, 0.6562], ["O", 0.4043, 0.6927, 0.7574], ["O", 0.1038, 0.3749, 0.5943], ["O", 0.4093, 0.5118, 0.6408], ["O", 0.1164, 0.6405, 0.984], ["O", 0.8144, 0.1186, 0.8005], ["O", 0.1232, 0.36, 0.8694]]}, "definitions": "The barrier for holes is the channel's valence edge less the insulator's, and that for electrons is the insulator's conduction edge less the channel's. By our own rule, the glass's valence edge passes over one filled level for every 20 anions, which in oxides usually puts it 0.2 to 0.7 eV under the highest, and with nitrogen can put it further. Its conduction edge passes over up to as many empty levels that are spread over fewer than ten atoms.", "run_times": ["r²SCAN and HSE06 on the channel's crystal in our DFT code (8 atoms): 40 s on 16 vCPUs (AMD EPYC).", "melt, quench and vibrations of the glass with PET-MAD, 6 runs (97 atoms): 1,960 to 2,048 s each on 4 vCPUs (AMD EPYC).", "r²SCAN relaxation of the glass in our DFT code, 6 runs (97 atoms): 258 to 1,275 s each on 16 vCPUs (AMD EPYC, Intel Xeon).", "levels of the glass in our DFT code, once with HSE06 and twice with dielectric-dependent PBE0, 6 runs (97 atoms): 197 to 772 s each on 16 vCPUs (AMD EPYC, Intel Xeon).", "melt and quench of the insulator on the channel with PET-MAD, 10 runs (218 atoms): 694 to 1,165 s each on 16 vCPUs (AMD EPYC, Intel Xeon).", "r²SCAN relaxation of the stack in our DFT code, 10 runs (218 atoms): 186 to 633 s each on 16 vCPUs (AMD EPYC, Intel Xeon)."]}